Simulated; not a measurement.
{"formula": "MnAl2AsO8", "space_group": "Cmmm", "property": "magnetic moments under pressure", "method": {"name": "r²SCAN+U (U = 1.7 eV on Mn), from cells of slightly less and more volume with the shape and atoms relaxed, at 0 K", "program": "dft", "known_error": "In our tests of r²SCAN on three strongly magnetic metals, the net moment's fall with pressure was within 12% of the measured one in two of them, but three times too small in YFe₂, and in 29 crystals whose d ln m/d ln V was 1 or more, another meta-GGA found no magnetic order in half, and typically differed by a factor of two in the rest."}, "notes": ["The remaining notes are on the crystal's structure and ground state.", "r²SCAN+U can choose the wrong magnetic order, or give one to a crystal that really has none."], "caution": "The crystal's structure or ground state is in some doubt; see the notes after the results.", "structure": {"cell": {"a": 6.084, "b": 6.273, "c": 5.696}, "sites": [["Mn", "2a", 0, 0, 0], ["Al", "4l", 0, 0.5, 0.2516], ["As", "2d", 0, 0, 0.5], ["O", "4g", 0.3046, 0, 0], ["O", "4h", 0.2989, 0, 0.5], ["O", "8n", 0, 0.1927, 0.2572]], "relaxed_in": "r²SCAN+U (U = 1.7 eV on Mn)", "starting_structure": "a calculated one from the Alexandria database"}, "values": {"log_moment_slope_with_log_volume": 0.78, "hydrostatic_bulk_modulus_GPa": 225}, "ground_state": {"method": "r²SCAN+U", "program": "dft", "energy_above_hull_meV_per_atom": 67, "magnetic_order": "ferromagnetic", "kind_of_order_is_decided_in_this_method": false}, "notes_on_the_results": {"notes": ["With 2% less and more volume (steps of 0.02 in ln V), and the shape and atoms relaxed, in the same magnetic order, the pressure changes by +4.73 and −4.26 GPa, which is a bulk modulus of 225 GPa. Each 1% of volume changes a by 0.31%, b by 0.47% and c by 0.22%.", "The integral of the spin density's size, which is 0.31 μB per atom, changes by −1.48% when squeezed and by +1.66% when stretched, so d ln m/d ln V is 0.78. The net moment changes by −0.005 and −0.001 μB per formula unit.", "The remaining notes are on the crystal's structure and ground state.", "The magnetic order is undecided, since the lowest states are too close to rank with confidence.", "The ground state's Fermi level lies about 0.7 eV below a gap of about 1.5 eV, with 1 hole between them for every 12 atoms.", "The crystal comes out as a metal with its U, which suits insulators: a U favours moments, and an order of charges or orbitals that would open a gap can be missed."]}, "run_times": {"this_property": ["r²SCAN+U relaxation in a fixed cell, 6 runs (12 atoms, 768 k-points, spin-polarised): from 21 s (2 steps) to 47 s (4 steps) on 16 vCPUs (Intel Xeon), summing to 3.2 min."]}}